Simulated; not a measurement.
{"material": "amorphous Al₀.₆Si₀.₄O₁.₇ on GaAs", "family": "amorphous insulators on silicon, germanium and other cubic channels", "design": {"channel": "GaAs", "host": "Al", "guest": "Si", "share": 0.4, "nitrogen": 0}, "what": "one cell of amorphous Al₀.₆Si₀.₄O₁.₇", "formula": "Al26O73Si17", "method": "Quenched from the melt with the learned potential PET-MAD, which also gave the vibrations, and relaxed with its cell in r²SCAN (our DFT code). The gap with vibrations is from one snapshot, so its difference from the gap at rest is noisy. A gap is at Γ. It passes over one filled level for every 20 anions, and up to as many empty ones that are spread over fewer than ten atoms. The optical permittivity is from r²SCAN in VASP.", "check_against_measurements": {"summary": "This method failed its check, against internal photoemission from one group on 12 channels and photoemission from seven groups on silicon. Between channels, a change in the insulator's conduction edge over the channel's valence edge was 0.68 eV off (root mean square), where 0.5 was allowed and predicting no change gives 0.70. A change of insulator was 0.69 eV off for electrons, against 0.64, and 0.87 for holes, against 0.92. Without silica, both were about twice as far off as predicting no change. Against internal photoemission, the conduction edges of insulators other than silica lay 0.5 eV too low on silicon, on average, and 0.5 eV too high on germanium. Barriers for holes were 0.7 eV too high on average, and Al₂O₃'s and HfO₂'s on silicon 0.9 to 2.3 eV too high. Nine of the alloy channels weren't compared, SiGe among them. The channel's gap, which the barrier for electrons subtracts, is unchecked, as are the density, the permittivity and the bonds.", "properties": {}}, "caveats": ["By our own rule, a cell is partly crystallised if its cations' strongest Bragg peak is over half a perfect crystal's. Glassy ones have 0.15 to 0.4 of it, and some lie between.", "The hybrid's gaps of these glasses can miss those of real films by about 2 eV either way. Silica's is 9.9 eV against a measured 8.9 (Afanas'ev and Stesmans, 2000)."], "quench_ps": 14.1, "partly_crystallised": false, "density_g_cm3": 2.431, "optical_permittivity_zz": 2.325, "gap_ev": {"r2scan": 4.564, "hse06": 5.659, "dielectric_dependent_pbe0": 8.269, "dielectric_dependent_pbe0_with_vibrations": 7.881}, "cations": {"Al": {"anions_around": 4.154, "median_bond_angstrom": 1.777}, "Si": {"anions_around": 4.0, "median_bond_angstrom": 1.615}}, "largest_force_left_ev_angstrom": 0.048, "structure_from_learned_potential": {"lattice_angstrom": [[11.684, 0.0, 0.0], [0.0, 11.684, 0.0], [0.0, 0.0, 11.684]], "sites_fractional": [["O", 0.4126, 0.7819, 0.0888], ["O", 0.0151, 0.1085, 0.7729], ["O", 0.0263, 0.9696, 0.0886], ["O", 0.5939, 0.3012, 0.0518], ["Al", 0.2733, 0.2811, 0.6086], ["O", 0.804, 0.1305, 0.7197], ["O", 0.2283, 0.0712, 0.9352], ["Al", 0.047, 0.4204, 0.1815], ["Si", 0.1022, 0.0696, 0.6728], ["Al", 0.6837, 0.9328, 0.4844], ["O", 0.378, 0.2425, 0.1133], ["Al", 0.1028, 0.0235, 0.4354], ["Al", 0.1461, 0.7756, 0.3584], ["O", 0.425, 0.0337, 0.7415], ["Al", 0.8627, 0.7908, 0.6089], ["O", 0.8522, 0.2577, 0.4171], ["Al", 0.8929, 0.0387, 0.0325], ["Si", 0.9296, 0.6504, 0.2743], ["Al", 0.1452, 0.8343, 0.8006], ["Al", 0.6941, 0.5408, 0.6185], ["O", 0.4359, 0.8271, 0.66], ["O", 0.0704, 0.9146, 0.3308], ["O", 0.8158, 0.8529, 0.7464], ["O", 0.8052, 0.6281, 0.3307], ["Al", 0.7474, 0.9997, 0.7539], ["Si", 0.1247, 0.7019, 0.5971], ["O", 0.5612, 0.2274, 0.6793], ["O", 0.6274, 0.7969, 0.4187], ["O", 0.8219, 0.9448, 0.1485], ["O", 0.3911, 0.1989, 0.5304], ["O", 0.2805, 0.363, 0.9448], ["Al", 0.2935, 0.9976, 0.8284], ["O", 0.9877, 0.156, 0.0094], ["Si", 0.5419, 0.4637, 0.4121], ["Si", 0.4845, 0.9496, 0.6357], ["O", 0.5042, 0.3857, 0.5225], ["Si", 0.381, 0.3577, 0.8539], ["Si", 0.8815, 0.8412, 0.8747], ["O", 0.0668, 0.3608, 0.0361], ["O", 0.1785, 0.9652, 0.7315], ["O", 0.8201, 0.8938, 0.5108], ["O", 0.2498, 0.0211, 0.4572], ["O", 0.6164, 0.1944, 0.465], ["O", 0.2026, 0.7237, 0.7156], ["O", 0.9826, 0.3031, 0.2421], ["Al", 0.7584, 0.0625, 0.2299], ["Si", 0.129, 0.4762, 0.4845], ["O", 0.9564, 0.2779, 0.6348], ["O", 0.9186, 0.2937, 0.8524], ["O", 0.4182, 0.632, 0.7959], ["O", 0.7502, 0.1105, 0.059], ["O", 0.2933, 0.8481, 0.8591], ["Si", 0.3501, 0.8491, 0.192], ["Al", 0.7785, 0.804, 0.1018], ["O", 0.7712, 0.6717, 0.5766], ["O", 0.6293, 0.5584, 0.748], ["Si", 0.9577, 0.2052, 0.3318], ["O", 0.8317, 0.7575, 0.9698], ["O", 0.462, 0.8748, 0.2796], ["O", 0.906, 0.7693, 0.1945], ["O", 0.5188, 0.0839, 0.0498], ["Al", 0.7249, 0.2614, 0.1018], ["Al", 0.8956, 0.3615, 0.531], ["O", 0.9783, 0.5485, 0.1959], ["Al", 0.6402, 0.0198, 0.9908], ["O", 0.038, 0.0117, 0.5678], ["O", 0.2193, 0.3735, 0.5087], ["O", 0.6303, 0.0506, 0.8441], ["O", 0.7684, 0.4245, 0.5702], ["O", 0.4507, 0.2274, 0.8942], ["O", 0.2109, 0.4126, 0.1909], ["O", 0.9017, 0.0838, 0.2757], ["O", 0.7097, 0.2049, 0.2427], ["O", 0.1238, 0.5648, 0.5911], ["Al", 0.5494, 0.7577, 0.0442], ["Al", 0.2899, 0.4773, 0.3015], ["Al", 0.5246, 0.1434, 0.7897], ["Si", 0.4887, 0.2178, 0.0349], ["O", 0.6288, 0.9608, 0.6324], ["O", 0.3921, 0.1268, 0.3188], ["Al", 0.9676, 0.9164, 0.2199], ["Si", 0.5946, 0.8505, 0.2924], ["O", 0.4848, 0.4437, 0.8787], ["Al", 0.2275, 0.3125, 0.0735], ["O", 0.003, 0.7548, 0.6338], ["Al", 0.1253, 0.0769, 0.0406], ["O", 0.1906, 0.7709, 0.4996], ["O", 0.1855, 0.1748, 0.1382], ["O", 0.1878, 0.5443, 0.3776], ["Al", 0.7137, 0.6686, 0.4359], ["Si", 0.3689, 0.0817, 0.4451], ["O", 0.0169, 0.829, 0.8666], ["Al", 0.3201, 0.117, 0.1895], ["O", 0.1958, 0.1664, 0.6528], ["O", 0.0017, 0.4342, 0.4574], ["O", 0.2994, 0.9734, 0.1563], ["O", 0.6037, 0.5722, 0.4799], ["O", 0.0212, 0.695, 0.3643], ["O", 0.841, 0.9742, 0.9066], ["O", 0.4312, 0.4915, 0.3337], ["Si", 0.9183, 0.2053, 0.7426], ["O", 0.6434, 0.8744, 0.0147], ["O", 0.8438, 0.332, 0.0565], ["O", 0.6468, 0.7687, 0.1899], ["Al", 0.7048, 0.2754, 0.3759], ["Si", 0.5314, 0.5718, 0.8446], ["Al", 0.3503, 0.75, 0.7542], ["O", 0.2554, 0.7733, 0.2564], ["O", 0.0702, 0.1614, 0.3922], ["O", 0.6392, 0.4018, 0.3387], ["Si", 0.5264, 0.2525, 0.5507], ["O", 0.5746, 0.6427, 0.957], ["O", 0.4655, 0.996, 0.5054], ["O", 0.3449, 0.3386, 0.7248], ["O", 0.6678, 0.9731, 0.3223], ["Si", 0.9544, 0.2924, 0.9854]]}, "structure_after_r2scan": {"lattice_angstrom": [[11.45, -0.051, 0.032], [-0.051, 11.862, -0.203], [0.032, -0.203, 11.809]], "sites_fractional": [["O", 0.4053, 0.7867, 0.0837], ["O", 0.0139, 0.1085, 0.7701], ["O", 0.03, 0.9672, 0.0868], ["O", 0.5963, 0.2981, 0.0553], ["Al", 0.2715, 0.2804, 0.6128], ["O", 0.7998, 0.1296, 0.7224], ["O", 0.2319, 0.0759, 0.9349], ["Al", 0.0478, 0.4194, 0.1837], ["Si", 0.1014, 0.0681, 0.6696], ["Al", 0.6845, 0.9304, 0.4811], ["O", 0.3788, 0.2418, 0.1161], ["Al", 0.0989, 0.0275, 0.4318], ["Al", 0.1426, 0.782, 0.3567], ["O", 0.425, 0.0374, 0.737], ["Al", 0.8651, 0.7935, 0.6055], ["O", 0.8516, 0.2568, 0.4205], ["Al", 0.8941, 0.0353, 0.0366], ["Si", 0.926, 0.65, 0.2667], ["Al", 0.1468, 0.8374, 0.792], ["Al", 0.6965, 0.5464, 0.6189], ["O", 0.4402, 0.8302, 0.6555], ["O", 0.064, 0.9156, 0.3294], ["O", 0.8156, 0.8565, 0.7427], ["O", 0.799, 0.6327, 0.3251], ["Al", 0.7461, 0.999, 0.7516], ["Si", 0.1301, 0.7042, 0.5917], ["O", 0.5617, 0.2291, 0.6818], ["O", 0.6233, 0.7955, 0.4144], ["O", 0.8242, 0.941, 0.1495], ["O", 0.3903, 0.199, 0.5321], ["O", 0.2864, 0.3625, 0.953], ["Al", 0.2941, 0.0018, 0.8256], ["O", 0.9897, 0.1502, 0.0102], ["Si", 0.5432, 0.4592, 0.4193], ["Si", 0.484, 0.9528, 0.6316], ["O", 0.5058, 0.3843, 0.5281], ["Si", 0.3837, 0.3582, 0.8573], ["Si", 0.8804, 0.8441, 0.8706], ["O", 0.0691, 0.3537, 0.0407], ["O", 0.1781, 0.9677, 0.728], ["O", 0.8214, 0.8891, 0.5075], ["O", 0.2491, 0.0209, 0.4495], ["O", 0.6168, 0.1934, 0.4685], ["O", 0.2102, 0.7294, 0.7072], ["O", 0.9872, 0.3076, 0.2508], ["Al", 0.7578, 0.0597, 0.2309], ["Si", 0.1284, 0.4724, 0.491], ["O", 0.9516, 0.2781, 0.6421], ["O", 0.9179, 0.2879, 0.8599], ["O", 0.4222, 0.6412, 0.7994], ["O", 0.7488, 0.104, 0.0647], ["O", 0.2961, 0.8561, 0.853], ["Si", 0.3454, 0.8542, 0.189], ["Al", 0.7764, 0.8032, 0.0953], ["O", 0.773, 0.6741, 0.5736], ["O", 0.6336, 0.5668, 0.749], ["Si", 0.9593, 0.2087, 0.3329], ["O", 0.8293, 0.7608, 0.9617], ["O", 0.4593, 0.8768, 0.277], ["O", 0.9057, 0.7632, 0.1845], ["O", 0.5143, 0.0843, 0.043], ["Al", 0.7238, 0.2537, 0.1103], ["Al", 0.8918, 0.3572, 0.539], ["O", 0.9739, 0.5442, 0.1922], ["Al", 0.6385, 0.0174, 0.9885], ["O", 0.0361, 0.0111, 0.5637], ["O", 0.2198, 0.3742, 0.5195], ["O", 0.6283, 0.0478, 0.8439], ["O", 0.7661, 0.426, 0.5767], ["O", 0.4555, 0.2313, 0.8941], ["O", 0.2129, 0.411, 0.1915], ["O", 0.9023, 0.0926, 0.2699], ["O", 0.702, 0.1982, 0.2467], ["O", 0.1248, 0.5695, 0.5905], ["Al", 0.5452, 0.7599, 0.0436], ["Al", 0.2896, 0.471, 0.305], ["Al", 0.5284, 0.145, 0.7889], ["Si", 0.4883, 0.2168, 0.0333], ["O", 0.631, 0.9635, 0.6285], ["O", 0.3967, 0.1282, 0.32], ["Al", 0.9713, 0.9065, 0.211], ["Si", 0.5931, 0.8484, 0.2902], ["O", 0.4864, 0.4495, 0.8745], ["Al", 0.2292, 0.3086, 0.0763], ["O", 0.0082, 0.7609, 0.631], ["Al", 0.1295, 0.0745, 0.0423], ["O", 0.1942, 0.768, 0.4923], ["O", 0.1853, 0.174, 0.1419], ["O", 0.1826, 0.5324, 0.3807], ["Al", 0.7107, 0.6697, 0.4358], ["Si", 0.3704, 0.0831, 0.4436], ["O", 0.0184, 0.833, 0.862], ["Al", 0.3221, 0.1191, 0.1922], ["O", 0.1953, 0.1641, 0.6492], ["O", 0.9985, 0.4301, 0.469], ["O", 0.297, 0.9773, 0.157], ["O", 0.6035, 0.5713, 0.4836], ["O", 0.0198, 0.6966, 0.3556], ["O", 0.8394, 0.974, 0.9088], ["O", 0.4314, 0.4853, 0.3417], ["Si", 0.9162, 0.2043, 0.7461], ["O", 0.6391, 0.8757, 0.0151], ["O", 0.8454, 0.3221, 0.0664], ["O", 0.6437, 0.7688, 0.1844], ["Al", 0.7032, 0.2711, 0.3781], ["Si", 0.5339, 0.5765, 0.8457], ["Al", 0.3575, 0.7555, 0.7521], ["O", 0.2487, 0.7798, 0.2512], ["O", 0.0709, 0.164, 0.3951], ["O", 0.642, 0.3972, 0.3455], ["Si", 0.5274, 0.2533, 0.5551], ["O", 0.5767, 0.643, 0.9614], ["O", 0.4656, 0.9977, 0.5039], ["O", 0.3416, 0.3362, 0.7312], ["O", 0.6701, 0.9686, 0.3235], ["Si", 0.9551, 0.2839, 0.9908]]}, "run_times": ["r²SCAN and HSE06 on the channel's crystal in our DFT code (8 atoms): 46 s on 16 vCPUs (Intel Xeon).", "melt, quench and vibrations of the glass with PET-MAD, 6 runs (116 atoms): 2,317 to 2,415 s each on 4 vCPUs (AMD EPYC).", "r²SCAN relaxation of the glass in our DFT code, 6 runs (116 atoms): 118 to 211 s each on 16 vCPUs (AMD EPYC, Intel Xeon).", "levels of the glass in our DFT code, once with HSE06 and twice with dielectric-dependent PBE0, 6 runs (116 atoms): 167 to 314 s each on 16 vCPUs (AMD EPYC, Intel Xeon).", "melt and quench of the insulator on the channel with PET-MAD, 10 runs (254 atoms): 567 to 1,715 s each on 16 vCPUs (AMD EPYC, Intel Xeon).", "r²SCAN relaxation of the stack in our DFT code, 10 runs (254 atoms): 261 to 694 s each on 16 vCPUs (Intel Xeon)."]}